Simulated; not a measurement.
{"formula": "Cu2GeS3", "space_group": "Imm2", "property": "barrier to an atom's migration", "of": {"atom": "Cu", "mechanism": "interstitial", "path": "the easiest that leads in all three directions"}, "method": {"name": "r²SCAN in a supercell, on paths from nudged elastic bands in the learned potential PET-MAD", "program": "The DFT code, with UPET 0.3.1 and ASE 3.30 for the paths"}, "notes": ["The barrier is the least energy, above the lowest form of one isolated interstitial, at which the hops that were found join into one network in three directions. The energy to make the interstitial, its binding to other defects, and zero-point motion are left out.", "The potential's own figures, the hops' lengths and the size corrections come from structures that the learned potential PET-MAD relaxed and DFT didn't. The potential was trained on r²SCAN.", "Each energy has its own size correction, for the strain between the defect and its periodic copies, which the potential finds in a cell of 288 atoms.", "The search follows a limited number of forms and hops, and can miss a lower path.", "Fixed settings of the search for hops, unless a run says otherwise: BFGS relaxes the defect's forms to 0.015 eV/Å or for 150 steps, whichever comes first. Each hop is first relaxed halfway along, in up to 5 of the roomiest ways past the atoms in between. Only hops that may bear on a barrier, and a few more, get a band, by one of those ways. Another way gets one only if its middle lies below that band's top, so a lower way can be missed. A band starts with 5 to 9 images between its ends, and has springs of 1 eV/Å² and the improved tangent. FIRE moves it to 0.3 eV/Å or for 25 steps, and then, with its top image climbing and looser limits for the others, to 0.04 eV/Å or for 80 steps. A band that passes a resting place is split there. A top image that hasn't settled is then moved on its own, by BFGS. A hop is given up if its ends relax to other places, if over 0.12 eV/Å is left on its top image, or if an atom jumps over 2.2 Å between images. In a larger cell BFGS relaxes each form and saddle to 0.01 eV/Å or for 110 steps, with a saddle kept from moving along its band. Any band still running 120 minutes into the search is stopped, and so is any relaxation at 180 minutes.", "Fixed settings of DFT's correction of a hop: it takes up to 10 quasi-Newton steps, which start from the potential's force constants and move no atom over 0.2 Å. They end once the next is predicted to change the energy by under 0.02 eV, or 0.06 after the last that is allowed, and that change is added. A saddle whose first forces reach 0.15 eV/Å (rms) is also tested by a step off it, if any step is left.", "The remaining notes are on the crystal's structure and ground state.", "r²SCAN puts Cu's and Ag's filled d levels too high, so such a compound's gap is typically 0.6 to 1.1 eV too narrow, and can close."], "caution": "Some of these results are doubtful; see the notes after them.", "values": {"barrier_in_all_three_directions_eV": 0.32, "hops_calculated_in_DFT": [{"between": "form A and form A", "atoms_move_by_Å": [2.3, 1.98], "saddle_above_the_lowest_form_eV": 0.2}, {"between": "form A and form C", "only_turns_in_place": true, "atoms_move_by_Å": [1.08, 1.04], "saddle_above_the_lowest_form_eV": 0.21}, {"between": "form A and form A", "length_Å": 3.23, "saddle_above_the_lowest_form_eV": 0.28}, {"between": "form B and form C", "atoms_move_by_Å": [2.08, 1.59], "saddle_above_the_lowest_form_eV": 0.32}, {"between": "form A and form B", "atoms_move_by_Å": [2.64, 1.98], "saddle_above_the_lowest_form_eV": 0.32}], "energy_above_the_lowest_form_eV": {"form A": 0.0, "form B": 0.15, "form C": 0.18}, "neighbours_of_the_atom_that_moves_farthest": {"at_the_limiting_saddle": "2 S at 2.13 to 2.17 Å and 2 Ge at 2.93 to 3.04 Å", "nearest_other_atom_there": "Cu at 2.40 Å", "nearest_S_there_had_they_not_moved": "1.86 to 1.96 Å"}, "size_correction_in_the_barrier_eV": -0.01, "by_the_learned_potential_alone": {"barrier_in_all_three_directions_eV": 0.32, "energies_along_the_limiting_hop_without_size_correction_eV": [0.18, 0.26, 0.31, 0.33, 0.32, 0.29, 0.19], "limiting_hop_bows_by_Å": 0.3}}, "structure": {"cell": {"a": 3.748, "b": 11.105, "c": 5.277}, "sites": [["Cu", "4d", 0, 0.3334, 0], ["Ge", "2a", 0, 0, 0.0304], ["S", "2b", 0, 0.5, 0.2591], ["S", "4d", 0, 0.1678, 0.2562]], "relaxed_in": "r²SCAN", "starting_structure": "a calculated one from the Materials Project"}, "ground_state": {"method": "r²SCAN", "program": "dft", "energy_above_hull_meV_per_atom": 11, "magnetic_order": "none"}, "notes_on_the_results": {"notes": ["The supercell has 48 atoms and repeats every 9.2 Å, with the crystal's lattice held. The interstitial is neutral, since the crystal comes out as a metal. If the real one has a gap, its interstitial may be charged, and have another barrier.", "As the potential relaxes it, without DFT, the interstitial can rest in several forms. Form A is at (0.00, 0.27, 0.65), with 3 S at 2.19 to 2.40 Å and 3 Cu at 2.43 to 2.48 Å. Form B, which is 0.20 eV higher, is at (0.50, 0.50, 0.99), with 4 S at 2.32 to 2.38 Å and 2 Ge at 2.65 to 2.93 Å. Form C, which is 0.20 eV higher, is a pair of Cu atoms 2.34 Å apart, in place of one on a site of Cu.", "On the potential's interstitial and saddle, r²SCAN found forces of 0.10 eV/Å (rms). Relaxing them in r²SCAN moved atoms by up to 0.07 Å. That took 1 step for the interstitial and 1 step for the saddle.", "Of 23 candidate hops, the potential has a finished band for 19. With no correction for the cell's size, it has the limiting hop's top at 0.33 eV. The lowest hops that this calculation left to the potential are one from form A to form A, in which 2 atoms move together, by 2.34 and 2.30 Å, with its top at 0.19 eV; one from form A to form A, of 3.75 Å along a, at 0.34 eV; one from form A to form C, in which 2 atoms move together, by 2.53 and 1.04 Å, at 0.34 eV. Those with no finished band include one from form C to form C, in which 3 atoms move, by 1.75, 1.59 and 1.59 Å, whose roughly relaxed middle lies at 0.53 eV.", "The easiest path, which crosses the crystal in the ac plane, takes 0.20 eV, by a calculation that rests partly on structures which only the potential relaxed.", "In the supercell the potential has 0.19 eV for the saddle that limits its own easiest path, and on the same structures, with no atom moved, a second potential, PET-OMat, has 0.12 eV."]}, "run_times": {"this_property": ["The learned potential PET-MAD, relaxations and nudged elastic bands for an interstitial's hops, then single points of the smaller cell in PET-OMat (49 atoms, at least 19 paths, minima and saddles relaxed again with 289 atoms): 18 min on 16 vCPUs (AMD EPYC).", "The learned potential PET-MAD, finite-difference Hessian to precondition DFT's steps, 8 runs (49 atoms): 29 to 45 s each on 4 vCPUs (AMD EPYC), summing to 5.4 min.", "r²SCAN single point, 16 runs (49 atoms, 60 k-points): 45 s to 2.4 min each on 16 vCPUs (AMD EPYC), summing to 21 min.", "Together these used 11 vCPU-hours."]}}